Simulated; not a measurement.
{"fragment": "Al(Me-amd)(CH3)2", "formula": "AlC6H15N2", "abbreviations": {"Me-amd": "N,N'-dimethylacetamidinate, C4H9N2"}, "face": "NiAl(110)", "about": "Part of a network of reactions for the thermal atomic layer deposition of NiAl on itself. The slab was cut from the crystal at rev-vdW-DF2's lattice (a = 2.881 Å), and is 6.2 Å thick, with its lowest 50% of atoms held and Al and Ni outermost. In rev-vdW-DF2 it had the lowest surface energy of 8 endings of 5 low-index faces that aren't polar, each in its smallest cell, at chemical potentials midway between those of the film's equilibria with its two neighbouring solids. In rev-vdW-DF2's tests of this slab with Cl, CO and an adatom, a finer k-mesh than the energies' moved an energy of adsorption by up to 0.02 eV (1.2%), a wider cell (where the site was the same) by 0.01 eV (1.1%), and more held layers by 0.04 eV (2.9%), where the percentages are of those energies' mean size.", "method": "Plane-wave PAW DFT. rev-vdW-DF2 made the structures and vibrations, from starts that learned potentials proposed, and r²SCAN+rVV10, optB88-vdW and RPBE are single points on those structures. optB88-vdW is close kin to rev-vdW-DF2, so their agreement shows little, and RPBE has no dispersion, so it binds large fragments too weakly. A star marks what is adsorbed. Each fragment is alone in its cell on a clean face, where a film that grows is crowded and rough. Energies are electronic, with no zero-point energy unless they say so. The slab is Al32Ni32, with its lowest 32 atoms held, in a cell of 0.94 nm² by 25 Å, with a dipole correction. Its k-mesh is 2×2 shifted for structures and 3×3 for energies, which are extrapolated from a Gaussian smearing of 0.2 eV. Each energy had a search for lower electronic states. rev-vdW-DF2's also tested for a magnet, and the other methods have spin only where it found one. Free molecules and solids were relaxed in rev-vdW-DF2 too, in cells and meshes of their own, and each method has one cutoff for them and the slab. Atoms count as bonded within 1.22 times the sum of their covalent radii plus 0.1 Å, and hollows of different stacking aren't told apart. Wavenumbers are with the slab held still, so by the reduced mass the stretch of a bond to one of its atoms is too low, by up to about half where that atom is much the lighter.", "search": "The learned potential PET-MAD relaxed 112 starts, which were made by docking it at random sites. It then tried 96 changes to the lowest. Another learned potential relaxed 144 more starts. DFT relaxed 5 of the proposed structures.", "known_errors": ["Against 9 binding energies of H, O and small molecules on Ru, Rh and Ir, derived from measurements, the mean absolute error was 0.33 eV (29% of the mean size) in rev-vdW-DF2, 0.49 (43%) in r²SCAN+rVV10, 0.33 (29%) in optB88-vdW and 0.29 (25%) in RPBE. In rev-vdW-DF2, all of them were too strong. RPBE's error is mostly that of NH₃ and two alkanes, which it binds too weakly or not at all. In rev-vdW-DF2, 7 differences between them of over 0.2 eV (0.61 on average) were 25% off, and 100% had the right sign. So rev-vdW-DF2 missed our pass mark (0.2 eV and 25%, with differences under 50% off and 85% right in sign). Trends between faces are barely tested. No measured case had a halogen, a precursor or a large ligand, or was on Mo or a compound.", "In all 26 whole reactions that were checked against tabulated enthalpies (of metal halides, carbonyls and RuO₄), all four methods put the way from the gaseous precursor to the film too far uphill, by a mean 1.6 to 1.9 eV a molecule (47% to 57% of the mean size). Their spread doesn't show this error, and how it's shared among the steps is unknown.", "A random 75 early fragments were searched again, about three times as hard and from another seed. In rev-vdW-DF2 that found a state over 0.1 eV lower (3% of a mean formation energy) in 6 of them, by at most 0.8 eV. The larger ones among them had had about 50 to 65 starts on PET-MAD, where later ones have 112."], "first_starts_that_became_something_else_on_PET-MAD": {"Al(Me-amd)(CH3)* + CH3*": 13}, "adsorption_energy_eV": {"reaction": "Al(Me-amd)(CH3)2(g) → Al(Me-amd)(CH3)2*", "rev-vdW-DF2": -1.38, "r²SCAN+rVV10": -1.54, "optB88-vdW": -1.47, "RPBE": 0.41, "range": "1.95 eV, 162% of their mean size (0.16 eV without RPBE)", "signs": "differ, but only by RPBE's"}, "formation_energy_eV": {"reaction": "Al(solid) + 6 CH4(g) + 2 NH3(g) → Al(Me-amd)(CH3)2* + 7.5 H2(g)", "rev-vdW-DF2": 3.21, "r²SCAN+rVV10": 3.71, "optB88-vdW": 2.82, "RPBE": 6.05, "range": "3.23 eV, 82% of their mean size (0.89 eV without RPBE)", "signs": "agree"}, "desorption": {"about": "Whole, by detailed balance with an ideal gas, assuming that every collision sticks with no barrier, on 15 sites a nm². It may react sooner. The adsorbate's atoms vibrate harmonically on a rigid slab, with imaginary modes and those under 50 cm⁻¹ raised to that, which understates the entropy of what is loosely bound.", "°C": [200, 300, 400], "rev-vdW-DF2_zero_point_change_on_adsorbing_eV": 0.07, "free_energy_of_adsorption_at_10_Pa_eV": {"rev-vdW-DF2": [0.29, 0.63, 0.97], "r²SCAN+rVV10": [0.13, 0.47, 0.8], "optB88-vdW": [0.2, 0.53, 0.87]}, "log10_rate_constant_per_s": {"rev-vdW-DF2": [7.0, 9.3, 11.0], "r²SCAN+rVV10": [5.2, 7.9, 9.7], "optB88-vdW": [5.9, 8.5, 10.3], "range": [1.8, 1.4, 1.3]}, "unbound_at_this_structure_or_too_weakly_bound_for_a_rate_in": ["RPBE"]}, "in_rev-vdW-DF2": {"bonded": "Al to 2 Al and 2 Ni; N to 1 Al (×2)", "bonds_to_the_slab_Å": {"Al1–Ni(s)": [2.57, 2.82], "Al1–Al(s)": [2.9, 3.06], "N14–Al(s)": [2.01], "N20–Al(s)": [2.13]}, "own_bonds_Å": {"Al1–C2": 2.0, "Al1–C6": 2.0, "C10–N14": 1.47, "N14–C15": 1.31, "C15–C16": 1.5, "Al1–N20": 2.1, "C15–N20": 1.39, "N20–C21": 1.48}, "bader_charge_e": -0.38, "bader_charges_e": {"Al1": 2.07, "C2": -0.67, "C6": -0.67, "C10": 0.31, "N14": -1.33, "C15": 0.98, "C16": 0.01, "N20": -1.43, "C21": 0.3}, "work_function_eV": {"clean": 4.89, "with_it": 3.75}, "d_band_centre_of_the_bonded_atoms_when_clean_eV": -1.53, "largest_move_of_a_slab_atom_Å": 0.24, "wavenumbers_cm-1": "36 56 76 99 107 116 143 145 155 176 188 193 195 207 211 233 269 271 305 359 387 441 512 544 549 559 593 604 627 649 712 802 937 1000 1016 1081 1090 1099 1112 1134 1145 1155 1294 1351 1375 1383 1389 1398 1402 1409 1410 1420 1429 1440 1448 1463 1537 2890 2891 2916 2923 2953 2956 2959 2973 2994 3006 3006 3010 3012 3017 3079", "poses_and_their_eV_above_it_on_the_structures_mesh": [["Al to 2 Al and 2 Ni; N to 1 Al (×2)", 0.0], ["Al to 2 Al and 2 Ni; N to 1 Al (×2)", 0.03], ["Al to 1 Al and 2 Ni; N to 1 Al; N to 1 Ni", 0.15]], "structure_Å": "Al1 0.00 0.00 2.16; C2 -1.42 -1.01 3.16; H3 -2.33 -0.38 3.15; H4 -1.10 -1.11 4.21; H5 -1.70 -2.00 2.78; C6 0.38 1.65 3.23; H7 1.14 2.32 2.82; H8 0.67 1.36 4.26; H9 -0.57 2.22 3.31; C10 4.07 1.52 2.95; H11 5.14 1.23 2.90; H12 3.75 1.61 4.00; H13 3.97 2.51 2.48; N14 3.21 0.58 2.21; C15 2.76 -0.48 2.83; C16 3.38 -0.95 4.13; H17 4.30 -0.41 4.35; H18 3.61 -2.02 4.05; H19 2.68 -0.82 4.97; N20 1.72 -1.21 2.30; C21 1.41 -2.49 2.98; H22 1.23 -2.35 4.05; H23 2.22 -3.23 2.82; H24 0.50 -2.91 2.54; Al(s) -1.88 0.99 -0.04; Al(s) 1.57 -1.43 0.18; Ni(s) 0.57 0.90 -0.17; Ni(s) -0.94 -1.33 -0.15; Al(s) 3.12 0.94 0.23"}, "run_times": ["a search for a fragment's poses with the learned potential PET-MAD (88 atoms): 802 s on 16 vCPUs (AMD EPYC).", "relaxations with a learned potential, and not DFT (88 atoms): 16 s on one shared H100.", "rev-vdW-DF2 relaxation of a slab, 6 runs (64 to 88 atoms): 23 to 155 s each on 16 vCPUs (AMD EPYC).", "rev-vdW-DF2 single point on a slab, with a search for lower electronic states, 3 runs (64 to 88 atoms): 12 to 230 s each on 16 vCPUs (AMD EPYC).", "r²SCAN+rVV10 single point on a slab, with a search for lower electronic states, 2 runs (64 to 88 atoms): 68 to 132 s each on 16 vCPUs (AMD EPYC).", "optB88-vdW single point on a slab, with a search for lower electronic states, 2 runs (64 to 88 atoms): 25 to 59 s each on 16 vCPUs (AMD EPYC).", "RPBE single point on a slab, with a search for lower electronic states, 2 runs (64 to 88 atoms): 17 to 39 s each on 16 vCPUs (AMD EPYC).", "rev-vdW-DF2 force constants of an adsorbate by finite differences in the DFT code, 4 runs (88 atoms): 475 to 602 s each on 16 vCPUs (AMD EPYC, Intel Xeon)."]}